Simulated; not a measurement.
{"conductor": "Mo (bcc)", "boundary": "Σ5 (210)[001] symmetric tilt boundary", "disorientation_deg": 36.9, "guest": "Zn", "series": ["The resistance that guests add to the Σ5 (210)[001] symmetric tilt boundary of Mo (bcc)", "The resistance that Zn adds to conductors' grain boundaries"], "method": "Landauer transmission at zero bias between two semi-infinite perfect crystals, from plane-wave PAW DFT in our DFT code, in r²SCAN, PBEsol and LAK (the meta-GGA of Lebeda, Aschebrock and Kümmel), all on one structure. The junction's potential comes from a slab of 277 atoms, with about 15 Å or more of each crystal, k-points that span 38 Å or more, a Gaussian smearing of 0.1 eV and no search for lower electronic states. Each crystal's potential comes from a bulk run of its own. The plane waves fade out smoothly around 450 eV in r²SCAN, 300 eV in PBEsol and 570 eV in LAK. The conductance per area, G, is averaged over the electrons' energies at 300 K, with the atoms at rest, and is summed over 359 inequivalent k-points in r²SCAN, which the program refined. With G₁ and G₂ the perfect crystals' ballistic conductances, the specific resistance is 1/G − (1/G₁ + 1/G₂)/2, a formula that takes the arriving electrons' directions to be randomised. 1 fΩ m² is 10⁻¹⁵ Ω m². Those sizes and methods are of the cell with 1.13 guests per nm². The clean boundary has the same cutoffs, in its own repeat.", "structure_found_by": "The clean boundary is flat, ordered and at 0 K. 8,089 trials on interatomic potentials, ranked by the learned potential PET-MAD, proposed its forms. r²SCAN relaxed the best in a periodic bicrystal, whose boundaries are about 13 Å apart, and this is the lowest that ended soundly, or the simplest that ties with it. It was then set between two perfect crystals at r²SCAN's lattice, which were held at the offset of that bicrystal's grains, and r²SCAN relaxed the 19 Å between them again, in a slab with about 7 Å or more of each. At 1.13 guests per nm², a learned potential proposed the guest's sites, r²SCAN relaxed 7 of them, and the lowest sound one was taken. Every cell was relaxed as a bicrystal with guests at one of its two boundaries, whose grains could part and slide, and then between perfect crystals as the clean one was. The guests are an ordered array, and not a random one. The dilute guest had no moment over 0.1 μB, so no cell has spin.", "tests": "On 15 ordered grain boundaries in 11 conductors, 25 Å of each crystal in the slab changed the resistance by at most 0.5%. Relaxing a region about 10 Å thicker around each of those boundaries changed its resistance by at most 2%. As a second code, SIESTA with TBtrans repeated 200 of our smaller ordered boundaries in PBEsol, on the same structures and by the same formula. Of those, 95 had a guest, and 183 were drawn at random. It gave no result on 2 more. Our DFT code's whole resistance differed from SIESTA's by a median 1.3%, and by at most 20%. In seven null tests, in which the guest was the host's own atom in a shaken supercell, the resistance came within 1.5% of the clean boundary's, and our margin for a real change is twice that. Without the refined run, what the guests add in the main method moved by a median 0.2% of the clean boundary's resistance, and by at most 3%, in 51 cells of 19 cases. A null test at copper's coherent twin was then 3.6% off, so without that run the margin is 7% at a boundary that reflects under a tenth.", "lab_check": "We found no usable measurement of what a known amount of an impurity adds to a boundary's resistance. On elemental metals' clean boundaries this method missed its lab check, as in earlier studies, since real polycrystals resisted up to several times as much.", "the_dilute_site": {"about": "In r²SCAN, PBEsol and RPBE, on r²SCAN's structures, scaled to each method's lattice, at a fixed length and at 0 K. A negative energy favours the boundary over the guest's lowest site in the bulk. In 20 tests, twice the area moved such an energy by about 0.04 eV on average (3 to 6% of the mean size), and by 0.2 eV at most. The lab check above isn't of these energies.", "sort": "in place of Mo", "distance_from_the_boundary's_plane_A": 0.49, "segregation_energy_eV": {"r²SCAN": -0.63, "PBEsol": -0.56, "RPBE": -0.52}}, "by_coverage": [{"guests_per_nm2": 1.13, "guests'_spacing_along_their_rows_and_between_those_A": [7.0, 12.6], "doubts": ["Some of these results are doubtful; see the notes after them."], "results": {"r²SCAN": {"specific_resistance_fOhm_m2": 0.949, "conductance_per_fOhm_m2": 0.5636, "perfect_crystal's_ballistic_conductance_per_fOhm_m2": 1.21, "percent_of_channels_reflected": 53.5, "program's_estimate_of_the_k_sum's_error_in_the_conductance_percent": 0.9}, "PBEsol": {"specific_resistance_fOhm_m2": 0.899, "conductance_per_fOhm_m2": 0.5891, "perfect_crystal's_ballistic_conductance_per_fOhm_m2": 1.25, "percent_of_channels_reflected": 53.0, "program's_estimate_of_the_k_sum's_error_in_the_conductance_percent": 0.8}, "LAK": {"specific_resistance_fOhm_m2": 1.01, "conductance_per_fOhm_m2": 0.5348, "perfect_crystal's_ballistic_conductance_per_fOhm_m2": 1.17, "percent_of_channels_reflected": 54.2, "program's_estimate_of_the_k_sum's_error_in_the_conductance_percent": 0.9}}, "clean_boundary's_specific_resistance_fOhm_m2": {"r²SCAN": 0.946, "PBEsol": 0.907, "LAK": 0.991}, "added_resistance_fOhm_m2": {"r²SCAN": 0.003, "PBEsol": -0.009, "LAK": 0.022}, "added_as_percent_of_the_clean": {"r²SCAN": 0, "PBEsol": -1, "LAK": 2}, "agreement": "The change is within our margin of 3% in every method.", "in_r²SCAN": {"guest's_neighbours_within_1.25_times_its_shortest_bonds_A": {"Mo": [2.53, 2.54, 2.58, 2.58, 2.6, 2.75, 2.76, 2.77, 2.81, 2.99]}, "widening_over_the_clean_boundary_A": -0.02, "grains'_slide_from_the_start_A": 0.08, "largest_change_in_a_distance_under_3.5_A_from_the_start_A": 0.04, "guest's_Bader_charge_e": -0.39}, "notes_on_the_results": {"doubts": ["In r²SCAN and PBEsol and LAK this cell or the clean one lacks the second, refined self-consistent run, so their difference is less sure."]}}], "the_boundary": {"about": "In r²SCAN, for the clean boundary in the periodic bicrystal. A bond joins atoms within 3.8 Å. An atom is disturbed if its neighbours lie, as a root mean square, over a tenth of the shortest bond from their places in either grain.", "lattice_constants_A": [3.151, 3.151, 3.151], "energy_J_m2": 2.16, "excess_volume_A3_per_A2": 0.24, "repeat's_area_A2": 88.8, "the_boundary's_plane_is": "no mirror or glide plane", "disturbed_atoms_per_nm2": 34.9, "net_bonds_missing_per_nm2": 2.3, "shortest_distances_A": {"bicrystal": {"Mo–Mo": 2.51}, "bulk": {"Mo–Mo": 2.73}}}, "structure_at_1.13_guests_per_nm2": {"guest's_place_among_the_atoms_between_counted_from_0": 52, "repeat_in_the_plane_A": [[12.6031, 0.0, 0.0], [0.0, 7.0453, 0.0]], "lower_crystal": {"fills_the_heights_below_A": 3.378, "vectors_A": [[3.1508, 0.0, 0.0], [0.0, 7.0453, 0.0], [-1.5754, 2.1136, 0.7045]], "atoms_A": [["Mo", 2.386, 0.001, 6.549]]}, "atoms_between_A": [["Mo", 8.685, 5.639, 3.731], ["Mo", 11.836, 5.637, 3.727], ["Mo", 2.386, 5.637, 3.728], ["Mo", 5.536, 5.639, 3.732], ["Mo", 7.109, 0.71, 4.441], ["Mo", 10.259, 0.709, 4.434], ["Mo", 0.809, 0.707, 4.431], ["Mo", 3.962, 0.709, 4.436], ["Mo", 5.536, 2.819, 5.148], ["Mo", 8.683, 2.819, 5.146], ["Mo", 11.835, 2.814, 5.134], ["Mo", 2.386, 2.814, 5.136], ["Mo", 3.961, 4.939, 5.843], ["Mo", 7.108, 4.941, 5.845], ["Mo", 10.256, 4.939, 5.841], ["Mo", 0.808, 4.936, 5.837], ["Mo", 11.832, 0.001, 6.548], ["Mo", 2.385, 0.0, 6.551], ["Mo", 8.678, 0.004, 6.565], ["Mo", 5.537, 0.004, 6.569], ["Mo", 0.806, 2.106, 7.252], ["Mo", 10.255, 2.113, 7.257], ["Mo", 3.96, 2.114, 7.26], ["Mo", 7.106, 2.122, 7.266], ["Mo", 11.83, 4.207, 7.918], ["Mo", 2.384, 4.207, 7.923], ["Mo", 8.68, 4.221, 7.953], ["Mo", 5.533, 4.221, 7.958], ["Mo", 0.805, 6.353, 8.648], ["Mo", 10.242, 6.367, 8.652], ["Mo", 3.969, 6.366, 8.659], ["Mo", 7.105, 6.367, 8.681], ["Mo", 11.833, 1.381, 9.379], ["Mo", 2.377, 1.378, 9.383], ["Mo", 8.677, 1.397, 9.401], ["Mo", 5.533, 1.395, 9.408], ["Mo", 0.801, 3.503, 10.02], ["Mo", 10.27, 3.518, 10.024], ["Mo", 3.94, 3.517, 10.028], ["Mo", 7.106, 3.541, 10.033], ["Mo", 11.821, 5.657, 10.623], ["Mo", 2.385, 5.654, 10.639], ["Mo", 8.73, 5.657, 10.758], ["Mo", 5.491, 5.652, 10.78], ["Mo", 10.21, 0.698, 11.664], ["Mo", 0.798, 0.65, 11.682], ["Mo", 3.987, 0.689, 11.671], ["Mo", 7.094, 0.669, 11.675], ["Mo", 11.84, 2.826, 12.047], ["Mo", 2.357, 2.835, 12.048], ["Mo", 8.691, 2.94, 12.052], ["Mo", 5.512, 2.944, 12.057], ["Zn", 0.773, 5.036, 12.588], ["Mo", 10.911, 5.434, 13.064], ["Mo", 3.212, 5.459, 13.104], ["Mo", 8.38, 5.378, 13.276], ["Mo", 5.736, 5.38, 13.312], ["Mo", 0.79, 2.961, 14.123], ["Mo", 10.202, 3.004, 14.114], ["Mo", 3.976, 3.008, 14.112], ["Mo", 7.087, 2.938, 14.12], ["Mo", 11.812, 0.778, 14.569], ["Mo", 8.675, 0.796, 14.552], ["Mo", 2.357, 0.785, 14.578], ["Mo", 5.496, 0.802, 14.558], ["Mo", 0.782, 5.788, 15.251], ["Mo", 10.204, 5.786, 15.486], ["Mo", 3.958, 5.79, 15.507], ["Mo", 7.085, 5.792, 15.553], ["Mo", 11.805, 3.677, 16.107], ["Mo", 2.366, 3.679, 16.109], ["Mo", 8.642, 3.65, 16.146], ["Mo", 5.527, 3.652, 16.151], ["Mo", 0.781, 1.518, 16.762], ["Mo", 10.243, 1.529, 16.79], ["Mo", 3.925, 1.533, 16.794], ["Mo", 7.084, 1.528, 16.816], ["Mo", 11.827, 6.491, 17.483], ["Mo", 2.337, 6.493, 17.488], ["Mo", 8.663, 6.49, 17.524], ["Mo", 5.506, 6.491, 17.528], ["Mo", 0.78, 4.368, 18.181], ["Mo", 10.238, 4.355, 18.227], ["Mo", 3.926, 4.355, 18.233], ["Mo", 7.083, 4.347, 18.265], ["Mo", 11.812, 2.253, 18.895], ["Mo", 2.351, 2.253, 18.897], ["Mo", 8.661, 2.247, 18.921], ["Mo", 5.503, 2.247, 18.923], ["Mo", 0.779, 0.139, 19.598], ["Mo", 10.242, 0.14, 19.615], ["Mo", 3.92, 0.141, 19.618], ["Mo", 7.082, 0.136, 19.633], ["Mo", 5.501, 5.073, 20.336], ["Mo", 2.349, 5.073, 20.32], ["Mo", 11.811, 5.072, 20.319], ["Mo", 8.662, 5.072, 20.335], ["Mo", 7.08, 2.949, 21.04], ["Mo", 3.924, 2.952, 21.031], ["Mo", 0.778, 2.957, 21.017], ["Mo", 10.235, 2.952, 21.029], ["Mo", 8.658, 0.843, 21.739], ["Mo", 5.502, 0.843, 21.74], ["Mo", 2.349, 0.844, 21.73], ["Mo", 11.809, 0.844, 21.73], ["Mo", 10.233, 5.773, 22.439], ["Mo", 7.079, 5.771, 22.446], ["Mo", 3.924, 5.773, 22.44], ["Mo", 0.777, 5.775, 22.436]], "upper_crystal": {"fills_the_heights_above_A": 22.792, "vectors_A": [[-3.1508, 0.0, 0.0], [0.0, -7.0453, 0.0], [1.5754, -2.1136, 0.7045]], "atoms_A": [["Mo", 3.927, 0.136, 19.621]]}}, "run_times": ["r²SCAN relaxation between two leads, in our DFT code (189 atoms): 23 s on one H200.", "r²SCAN relaxation of a bicrystal and its third vector, in our DFT code, 2 runs (146 atoms): 109 to 301 s each on 32 vCPUs (AMD EPYC 9755, Intel Xeon).", "r²SCAN relaxation between two leads, in our DFT code (189 atoms): 1,050 s on 32 vCPUs (AMD EPYC 9755).", "r²SCAN transmission in our DFT code (277 atoms): 513 s on one H100.", "PBEsol transmission in our DFT code, 2 runs (277 atoms): 529 to 560 s each on one H100.", "LAK transmission in our DFT code, 2 runs (277 atoms): 620 to 662 s each on one H100.", "r²SCAN transmission in our DFT code (277 atoms): 12,319 s on 32 vCPUs (Intel Xeon).", "transmission in our DFT code, with no result as it passed its time limit: 36,004 s on 32 vCPUs (Intel Xeon)."]}